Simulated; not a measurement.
{"formula": "K3LiCd2F9", "space_group": "P-3m1", "property": "magnetic ground state among collinear orders", "method": {"name": "r²SCAN", "program": "dft", "known_error": "On oxides and halides that come out as metals without a U in our tests, it told rightly whether a magnet has a net moment or is an antiferromagnet in 25 of 44, and gave moments to 32 of 38 that have no magnetic order. Its competing phases and elements may have used any of our builds. Put on one zero, their energies agreed within 0.13 meV per atom in nine of ten, but about one magnetic run in fifty ended in another state."}, "notes": ["The moments are spins alone, and a site's is that within a sphere whose radius is about 0.4 of its atom's shortest bond.", "A label such as F1 counts that element's sites, in the structure's order.", "Without a U, r²SCAN can turn an insulating oxide or halide with moments into a metal.", "r²SCAN can give a metal moments that are too large, or that the real one lacks, and can choose the wrong order."], "caution": "Some of these results are doubtful; see the notes after them.", "values": {"magnetic_order": "ferromagnetic", "kind_of_order_is_decided_in_this_method": false, "net_moment_μB_per_formula_unit": 1.0, "magnetisation_T": 0.052, "site_moments_μB": {"Cd": 0.12, "F1": 0.1, "F2": 0.09}, "spin_polarisation_at_fermi_level_percent": -99, "whole_band_gap_of_the_insulating_spin_eV": 5.49, "list_of_orders": [{"order": "parallel spins", "energy_meV_per_magnetic_atom": 0}, {"order": "no moments", "energy_meV_per_magnetic_atom": 27}]}, "structure": {"cell": {"a": 5.92, "c": 7.346}, "sites": [["K", "1a", 0, 0, 0], ["K", "2d", "1/3", "2/3", 0.3524], ["Li", "1b", 0, 0, 0.5], ["Cd", "2d", "1/3", "2/3", 0.8195], ["F", "3e", 0.5, 0, 0], ["F", "6i", 0.1599, 0.8401, 0.6611]], "relaxed_in": "r²SCAN", "starting_structure": "a calculated one from the Alexandria database"}, "ground_state": {"method": "r²SCAN", "program": "dft", "energy_above_hull_meV_per_atom": 19}, "notes_on_the_results": {"notes": ["By their coarse meshes of k-points, the list's energies can be several meV off.", "The polarisation is averaged over about 0.1 eV, and is negative since it favours the minority spin.", "The magnetic order is undecided, since a rougher run with opposed spins, which are slight within the atomic spheres, ended near or below parallel spins and wasn't followed up. The values are for the lowest of the other states. The pairs that F bridges at over 140° are Cd–F–Cd at 4.33 Å (180°).", "No state is clearly lower than this one, of those found from seven collinear starts. The list's distances and energies, per Cd, are from rougher runs with fewer k-points, on the structure relaxed from parallel spins. With the full k-points, and relaxed only where that promised a gain, the best other state lies 29 meV per Cd higher. One rougher run, whose opposed spins are slight within the atomic spheres, ended 3.4 meV per Cd above parallel spins, and isn't counted among the other states. So parallel spins may lead by less or not at all.", "The ground state's Fermi level lies about 0.2 eV below a gap of about 5.1 eV, with 1 hole between them for every 15 atoms. It is a half-metal, with its gap in the majority spin."]}}